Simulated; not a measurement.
{"step": "AlHI2* → AlI2* + H*", "face": "IrAl(110)", "about": "Part of a network of reactions for the thermal atomic layer deposition of IrAl on itself. The slab was cut from the crystal at rev-vdW-DF2's lattice (a = 3.006 Å), and is 6.5 Å thick, with its lowest 50% of atoms held and Al and Ir outermost. In rev-vdW-DF2 it had the lowest surface energy, by only 1 to 3%, of 8 endings of 5 low-index faces that aren't polar, each in its smallest cell, at chemical potentials midway between those of the film's equilibria with its two neighbouring solids. In rev-vdW-DF2's tests of this slab with Cl, CO and an adatom, a finer k-mesh than the energies' moved an energy of adsorption by up to 0.04 eV (2.2%), a wider cell (where the site was the same) by 0.02 eV (1.0%), and more held layers by 0.08 eV (4.1%), where the percentages are of those energies' mean size.", "method": "Plane-wave PAW DFT in our DFT code. rev-vdW-DF2 made the structures and vibrations, from starts that learned potentials proposed, and r²SCAN+rVV10, optB88-vdW and RPBE are single points on those structures. optB88-vdW is close kin to rev-vdW-DF2, so their agreement shows little, and RPBE has no dispersion, so it binds large fragments too weakly. A star marks what is adsorbed. Each fragment is alone in its cell on a clean face, where a film that grows is crowded and rough. Energies are electronic, with no zero-point energy unless they say so. The slab is Al32Ir32, with its lowest 32 atoms held, in a cell of 1.02 nm² by 25 Å, with a dipole correction. Its k-mesh is 2×2 shifted for structures and 3×3 for energies, which are extrapolated from a Gaussian smearing of 0.2 eV. Each energy had a search for lower electronic states. rev-vdW-DF2's also tested for a magnet, and the other methods have spin only where it found one. Wavenumbers are with the slab held still, so by the reduced mass the stretch of a bond to one of its atoms is too low, by up to about half where that atom is much the lighter. Reactants and products are each at their lowest found, and apart, from runs that aren't among those timed here. Free molecules and solids were relaxed in rev-vdW-DF2 too, in cells and meshes of their own, and each method has one cutoff for them and the slab. Atoms count as bonded within 1.22 times the sum of their covalent radii plus 0.1 Å, and hollows of different stacking aren't told apart.", "search": "The learned potential PET-MAD began 36 scans and 80 guesses with the bonds half made, and refined the lowest, which it also tried at 24 other places. Another learned potential climbed from 32 copies of the lowest tops. A second search began from a low pose of AlHI2* that DFT had relaxed, and DFT also tried pulling that apart. DFT tried 2 of the lowest paths, and a lower one may exist. Moves between sites and conformers are taken to be faster than the step. One calculator jumped between all these structures, which is the likely cause of any warning on its trajectory's energy.", "known_errors": ["Against 15 barriers of small molecules on Ru, Rh, Ir and NiAl, derived from measurements (three are those of functionals that match molecular beams, one of them RPBE), the mean absolute error was 0.41 eV (46% of the mean size) in rev-vdW-DF2, 0.50 (55%) in r²SCAN+rVV10, 0.35 (39%) in optB88-vdW and 0.16 (18%) in RPBE. On average rev-vdW-DF2 put the 7 from the gas 0.56 eV (77%) too low, the 5 splittings on the surface 0.29 eV (31%) too low and the 3 recombinations 0.28 eV (22%) too high. In rev-vdW-DF2, 29 differences between them of over 0.2 eV (0.87 on average) were 58% off, and 86% had the right sign. So rev-vdW-DF2 missed our pass mark (0.2 eV and 25%, with differences under 50% off and 85% right in sign). RPBE met it. Trends between faces are barely tested. No measured case had a halogen, a precursor or a large ligand, or was on Mo or a silicide.", "In all 26 whole reactions that were checked against tabulated enthalpies (of metal halides, carbonyls and RuO₄), all four methods put the way from the gaseous precursor to the film too far uphill, by a mean 1.6 to 1.9 eV a molecule (47% to 57% of the mean size). Their spread doesn't show this error, and how it's shared among the steps is unknown.", "A random 162 steps were searched again on PET-MAD alone, about three times as hard and from another seed. In rev-vdW-DF2 its top was over 0.1 eV lower (about 14% of a typical barrier) in 24, and that much higher in 11. Only 10 of the lower ones were converged saddles that lead to the products, and those were at most 0.5 eV lower.", "As a test of the program alone, VASP made r²SCAN+rVV10 single points on the same structures for 1099 steps of smaller fragments without spin. Its barriers differed from our DFT code's by a mean 0.004 eV (0.6% of their mean size), and by at most 0.03."], "outcome": "The top is a saddle that was converged on DFT's forces, with a negative curvature along its mode. DFT relaxations from its two sides gave the structures before and after it. Those could stop at 0.05 eV/Å, so either may be a shelf and no true minimum. The Al–H distance is already 2.08 Å in the minimum before this saddle, as such a bond is stretched in the reactant too.", "top_above_the_reactants_eV": {"rev-vdW-DF2": 0.18, "r²SCAN+rVV10": 0.2, "optB88-vdW": 0.21, "RPBE": 0.18, "range": "0.03 eV, 16% of their mean size (0.03 eV without RPBE)"}, "top_above_the_free_molecule_eV": {"rev-vdW-DF2": -3.11, "r²SCAN+rVV10": -3.49, "optB88-vdW": -3.01, "RPBE": -2.21, "range": "1.28 eV, 43% of their mean size (0.48 eV without RPBE)", "signs": "agree"}, "reaction_energy_eV": {"rev-vdW-DF2": -0.1, "r²SCAN+rVV10": -0.11, "optB88-vdW": -0.06, "RPBE": -0.09, "range": "0.05 eV, of values near zero (0.05 eV without RPBE)", "signs": "agree"}, "rates": {"about": "By transition-state theory, at kT/h over the highest in free energy of the top and the two sides, with no tunnelling, diffusion or count of equivalent paths. Where two fragments meet, a constant is per site, and is to be multiplied by both coverages. The adsorbate's atoms vibrate harmonically on a rigid slab, with imaginary modes and those under 50 cm⁻¹ raised to that, which understates the entropy of what is loosely bound.", "°C": [200, 300, 400], "forward": {"rev-vdW-DF2_zero_point_change_to_the_top_eV": -0.07, "rev-vdW-DF2_prefactor_over_the_top_at_300_°C_per_s": "9.8e+12", "log10_rate_constant_per_s": {"rev-vdW-DF2": [11.7, 12.0, 12.2], "r²SCAN+rVV10": [11.5, 11.8, 12.0], "optB88-vdW": [11.4, 11.8, 12.0], "RPBE": [11.7, 12.0, 12.2], "range": [0.3, 0.2, 0.2], "range_without_RPBE": [0.3, 0.2, 0.2]}}, "backward": {"rev-vdW-DF2_zero_point_change_to_the_top_eV": -0.05, "rev-vdW-DF2_prefactor_over_the_top_at_300_°C_per_s": "5.3e+12", "log10_rate_constant_per_s": {"rev-vdW-DF2": [10.2, 10.7, 11.0], "r²SCAN+rVV10": [9.9, 10.4, 10.8], "optB88-vdW": [10.4, 10.8, 11.1], "RPBE": [10.3, 10.8, 11.1], "range": [0.5, 0.4, 0.3], "range_without_RPBE": [0.5, 0.4, 0.3]}}, "from_the_gas": {"about": "Of an ideal gas that is trapped at every collision, and then either leaves or takes this step, on 15 sites a nm².", "collisions_per_site_and_s_at_10_Pa": [4800.0, 4400.0, 4000.0], "log10_chance_per_collision": {"rev-vdW-DF2": [0.0, 0.0, 0.0], "r²SCAN+rVV10": [0.0, 0.0, 0.0], "optB88-vdW": [0.0, 0.0, 0.0], "RPBE": [0.0, 0.0, 0.0], "range": [0.0, 0.0, 0.0], "range_without_RPBE": [0.0, 0.0, 0.0]}}}, "in_rev-vdW-DF2": {"apart": {"AlHI2*": "Al to 2 Al and 2 Ir; H to 1 Ir", "AlI2*": "Al to 2 Al and 1 Ir; I to 1 Ir", "H*": "H to 1 Ir"}, "along_the_path": {"before": {"eV_against_the_top_on_the_structures_mesh": -0.22, "parting_Al1–H2_Å": 2.08, "bonded": "Al to 2 Al and 2 Ir; H to 1 Ir; I to 1 Al"}, "top": {"eV_against_the_top_on_the_structures_mesh": 0.0, "parting_Al1–H2_Å": 3.03, "bonded": "Al to 2 Al and 2 Ir; H to 1 Ir"}, "after": {"eV_against_the_top_on_the_structures_mesh": 0.0, "parting_Al1–H2_Å": 3.17, "bonded": "Al to 2 Al and 2 Ir; H to 2 Ir; I to 1 Al"}}, "at_the_top": {"bonds_to_the_slab_Å": {"Al1–Ir(s)": [2.49, 2.56], "Al1–Al(s)": [2.89, 2.9], "H2–Ir(s)": [1.72]}, "own_bonds_Å": {"Al1–I3": 2.57, "Al1–I4": 2.57}, "bader_charge_e": 0.46, "bader_charges_e": {"Al1": 1.96, "H2": -0.16, "I3": -0.67, "I4": -0.67}, "work_function_eV": {"clean": 5.22, "with_it": 5.41}, "d_band_centre_of_the_bonded_atoms_when_clean_eV": -1.69, "largest_move_of_a_slab_atom_Å": 0.15, "wavenumbers_cm-1": "291i 13 24 29 49 67 111 161 268 341 354 1521", "structure_Å": "Al1 0.00 0.00 1.89; H2 1.47 2.50 1.02; I3 -1.70 1.33 3.28; I4 1.79 -1.18 3.30; Al(s) -1.76 1.33 0.01; Al(s) 1.84 -1.21 0.02; Ir(s) -0.81 -1.14 -0.18; Ir(s) 0.94 1.31 -0.11"}}, "notes": ["No barrier was sought between the gas and its adsorbed state."], "doubts": ["Some of these results are doubtful; see the notes after them."], "notes_on_the_results": {"doubts": ["AlHI2* is 0.18 eV higher in rev-vdW-DF2 in the lowest pose found with no bond past the usual limit."]}, "run_times": ["a search for a fragment's poses with the learned potential PET-MAD (68 atoms): 445 s on 16 vCPUs (Intel Xeon).", "a search for a step's saddles with the learned potential PET-MAD, 2 runs (68 atoms): 1,340 to 2,117 s each on 16 vCPUs (AMD EPYC, Intel Xeon).", "rev-vdW-DF2 search for a saddle and its ends in our DFT code, with the learned potential PET-MAD choosing the steps, 6 runs (68 atoms): 95 to 914 s each on 16 vCPUs (AMD EPYC, Intel Xeon).", "rev-vdW-DF2 relaxation of a slab in our DFT code (64 atoms): 18 s on 16 vCPUs (AMD EPYC).", "rev-vdW-DF2 single point on a slab in our DFT code, with a search for lower electronic states, 3 runs (64 to 68 atoms): 13 to 559 s each on 16 vCPUs (AMD EPYC, Intel Xeon).", "r²SCAN+rVV10 single point on a slab in our DFT code, with a search for lower electronic states, 2 runs (64 to 68 atoms): 79 to 96 s each on 16 vCPUs (AMD EPYC).", "optB88-vdW single point on a slab in our DFT code, with a search for lower electronic states, 2 runs (64 to 68 atoms): 30 to 40 s each on 16 vCPUs (AMD EPYC).", "RPBE single point on a slab in our DFT code, with a search for lower electronic states, 2 runs (64 to 68 atoms): 19 to 40 s each on 16 vCPUs (AMD EPYC, Intel Xeon).", "searches for saddles and their ends with a learned potential, and not DFT (68 atoms): 20 s on one shared H100.", "rev-vdW-DF2 force constants of an adsorbate by finite differences in our DFT code (68 atoms): 197 s on 16 vCPUs (AMD EPYC)."]}